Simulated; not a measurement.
{"material": "amorphous Al₆₀Si₂₆K₁₄ oxide", "family": "silicate glasses and oxynitrides", "design": {"base": "Al", "second": "Si", "second_percent": 26, "third": "K", "third_percent": 14, "fourth": null, "fourth_percent": 0, "nitrogen": 0}, "nominal_atomic_percent": {"Al": 24.1, "K": 5.62, "O": 59.84, "Si": 10.44}, "method": "One cell of this glass, which learned potentials quenched from the melt and DFT then relaxed. One cell's values scatter about the glass's. Springs kept the hot anions from pairing. So fast a quench leaves more disorder than a real glass has, and the composition may really crystallise or unmix. VASP then calculated the cells in r²SCAN+rVV10 at one k-point, without spin. A cell counts as relaxed if no force is over 0.15 eV/Å. A learned potential proposes how the ions follow a strain or a field, and directions in which it slides are pinned. That can leave one cell's modulus a fifth too high. The moduli are Voigt's averages, an upper bound. Neighbours are counted within 1.32 times the cation's usual distance to its three nearest anions, and their means are over the cations. The mean bond length averages each kind of bond's median. The formation energy is from the elements' crystals and molecules, whose runs had their own cutoff and k-meshes, with no correction. The electrons' responses are plain r²SCAN's. The spectrum is of independent electrons on a finer mesh, with the empty bands raised by HSE06's shift. Tauc's line is fitted where α is 30,000 to 200,000 per cm, and no gap is given where it ends well below the cells' lowest transitions. The index is at 633 nm, from ε∞ in a finite field, with that spectrum's dispersion.", "check_against_measurements": {"summary": "Against measurements on dense films and bulk glasses of oxides and oxynitrides, this method's mean error, and its root-mean-square error in a change, were: density 1% low and 5% (45 cases); Young's modulus 18% low and 21% (29 cases); index 1% high and 3% (34 cases); dielectric constant κ 3% low and 37% (76 cases); Tauc gap 13% low and 23% (31 cases, and 1 with no value). Over amorphous materials of all sorts, they were 1% high and 2% for 50 bond lengths, and 1% high and 13% for 53 coordination numbers. No formation energy or thermal conductivity was compared.", "properties": {"density": {"bar": "met", "least_change_taken_as_resolved": "12%"}, "Young's modulus": {"bar": "missed, with an error in a change of 21% (23% among films), against a bar of 11% and 64% for predicting no change", "least_change_taken_as_resolved": "26%"}, "refractive index": {"bar": "missed, with an error in a change of 4.1% among films, against a bar of 3.5% and 19% for predicting no change", "least_change_taken_as_resolved": "7%"}, "dielectric constant κ": {"bar": "missed, with an error in a change of 37% (45% among films), against a bar of 15% and 90% for predicting no change", "least_change_taken_as_resolved": "57%"}, "Tauc gap": {"bar": "missed, with an error in a change of 23%, against a bar of 9% and 39% for predicting no change", "least_change_taken_as_resolved": "26%"}, "mean bond length": {"bar": "missed, with an error in a change of 2.7% among films, against a bar of 2% and 22% for predicting no change", "least_change_taken_as_resolved": "4%"}, "mean coordination number": {"bar": "missed, with an error in a change of 13% (15% among films), against a bar of 10% and 69% for predicting no change", "least_change_taken_as_resolved": "17%"}}}, "atoms_in_the_cell": {"Al": 24, "K": 6, "O": 61, "Si": 11}, "density_g_per_cm3": 2.428, "youngs_modulus_gpa": 58.634, "mean_coordination": 4.512, "mean_bond_length_angstrom": 2.013, "formation_energy_ev_per_atom": -3.013, "static_dielectric_constant": 5.535, "refractive_index": 1.521, "tauc_gap_ev": 5.741, "bulk_modulus_gpa": 36.761, "shear_modulus_gpa": 23.755, "electronic_dielectric_constant": 2.284, "hse06_gap_between_levels_at_gamma_ev": 5.297, "failures": [], "structure_from_the_learned_potential": {"cubic_cell_side_angstrom": 11.426, "positions_angstrom": {"Al": [[0.052, 10.17, 1.816], [6.588, 6.131, 8.022], [4.567, 8.56, 0.723], [4.293, 5.307, 8.923], [9.635, 7.344, 8.762], [5.536, 4.237, 2.792], [5.795, 11.134, 8.806], [4.951, 3.214, 5.448], [7.781, 6.316, 2.334], [4.814, 6.012, 0.836], [6.254, 1.72, 3.837], [0.105, 1.918, 6.841], [9.705, 7.982, 0.172], [7.914, 7.356, 5.275], [8.653, 10.064, 9.44], [0.053, 10.253, 8.483], [3.829, 3.67, 0.064], [5.937, 2.804, 9.24], [3.375, 0.607, 4.353], [7.324, 7.519, 10.792], [11.228, 6.678, 5.688], [4.69, 0.763, 11.241], [7.301, 1.571, 6.83], [10.562, 1.193, 9.73]], "K": [[2.069, 3.802, 3.714], [8.517, 9.878, 3.35], [0.452, 4.782, 9.942], [7.868, 1.546, 0.806], [4.618, 7.451, 4.174], [2.913, 8.19, 8.744]], "O": [[3.568, 0.179, 6.03], [9.951, 9.174, 8.539], [6.07, 1.362, 8.154], [10.449, 8.906, 1.398], [4.034, 10.655, 3.508], [5.68, 7.416, 11.259], [10.892, 3.517, 7.347], [11.241, 0.631, 8.159], [7.375, 7.412, 3.627], [10.452, 7.094, 10.281], [4.187, 4.301, 1.623], [4.975, 6.775, 8.336], [9.352, 0.042, 10.099], [0.52, 1.204, 10.757], [10.949, 11.25, 3.031], [8.586, 2.205, 7.778], [7.176, 6.359, 6.442], [4.148, 5.218, 10.703], [3.225, 9.033, 6.08], [6.555, 0.109, 3.25], [1.113, 10.025, 9.882], [7.824, 6.998, 9.121], [4.481, 1.972, 4.204], [1.674, 2.668, 6.525], [2.944, 0.433, 10.785], [7.782, 0.086, 6.095], [1.532, 10.402, 1.074], [10.441, 6.247, 7.344], [9.64, 6.912, 4.896], [5.843, 4.443, 8.567], [9.118, 4.484, 5.644], [8.202, 8.931, 5.973], [11.096, 1.014, 5.418], [4.906, 4.597, 4.398], [9.008, 5.173, 2.964], [1.117, 10.195, 4.718], [4.802, 2.458, 10.598], [11.353, 5.231, 4.63], [6.58, 2.425, 5.493], [5.726, 9.839, 6.063], [8.361, 8.966, 10.773], [5.909, 11.289, 10.483], [6.265, 5.583, 1.857], [3.454, 9.358, 11.054], [6.655, 2.927, 2.699], [7.257, 10.168, 8.256], [0.954, 9.51, 7.255], [10.029, 2.837, 9.923], [7.452, 2.966, 10.076], [2.758, 4.627, 8.343], [1.15, 7.656, 5.467], [4.771, 0.743, 1.502], [4.383, 10.355, 8.174], [3.855, 7.238, 1.596], [5.596, 9.608, 1.65], [1.786, 1.106, 3.825], [8.36, 6.939, 0.759], [2.373, 2.117, 8.905], [4.189, 3.033, 6.978], [2.236, 3.034, 11.365], [8.783, 4.655, 8.406]], "Si": [[4.214, 10.262, 6.567], [8.694, 3.14, 9.091], [5.227, 10.935, 2.47], [1.6, 9.153, 5.853], [2.181, 10.326, 11.046], [9.791, 4.635, 7.117], [1.961, 1.762, 10.425], [9.741, 5.297, 4.354], [7.271, 10.074, 6.54], [2.727, 3.128, 7.637], [0.499, 0.253, 4.282]]}}, "structure_relaxed_by_dft": {"cubic_cell_side_angstrom": 11.401, "positions_angstrom": {"Al": [[0.068, 10.149, 1.804], [6.565, 6.13, 7.991], [4.557, 8.531, 0.705], [4.284, 5.296, 8.894], [9.614, 7.328, 8.719], [5.531, 4.231, 2.789], [5.784, 11.107, 8.797], [4.95, 3.228, 5.454], [7.772, 6.294, 2.312], [4.804, 5.991, 0.827], [6.253, 1.72, 3.849], [0.116, 1.911, 6.825], [9.692, 7.963, 0.16], [7.895, 7.338, 5.251], [8.624, 10.044, 9.418], [0.043, 10.233, 8.447], [3.818, 3.653, 0.071], [5.931, 2.802, 9.229], [3.355, 0.622, 4.359], [7.317, 7.484, 10.756], [11.218, 6.648, 5.657], [4.677, 0.751, 11.221], [7.306, 1.583, 6.825], [10.537, 1.194, 9.718]], "K": [[2.072, 3.798, 3.648], [8.507, 9.845, 3.319], [0.446, 4.802, 10.054], [7.885, 1.496, 0.802], [4.603, 7.497, 4.147], [2.865, 8.153, 8.707]], "O": [[3.51, 0.194, 6.038], [9.917, 9.162, 8.506], [6.074, 1.358, 8.148], [10.432, 8.896, 1.385], [4.015, 10.634, 3.532], [5.676, 7.392, 11.235], [10.893, 3.502, 7.353], [11.217, 0.633, 8.144], [7.367, 7.397, 3.601], [10.434, 7.091, 10.235], [4.179, 4.286, 1.627], [4.948, 6.767, 8.292], [9.319, 0.048, 10.078], [0.511, 1.175, 10.754], [10.923, 11.252, 2.991], [8.568, 2.223, 7.796], [7.166, 6.335, 6.415], [4.149, 5.194, 10.676], [3.216, 9.022, 6.066], [6.534, 0.104, 3.26], [1.108, 9.999, 9.844], [7.802, 6.989, 9.079], [4.478, 1.972, 4.218], [1.686, 2.653, 6.489], [2.94, 0.422, 10.754], [7.79, 0.102, 6.089], [1.556, 10.357, 1.072], [10.431, 6.236, 7.317], [9.613, 6.877, 4.89], [5.845, 4.443, 8.554], [9.1, 4.443, 5.65], [8.172, 8.915, 5.94], [11.061, 1.013, 5.404], [4.906, 4.601, 4.393], [8.979, 5.14, 2.958], [1.111, 10.176, 4.677], [4.784, 2.442, 10.572], [11.328, 5.194, 4.607], [6.577, 2.438, 5.496], [5.705, 9.864, 6.042], [8.339, 8.942, 10.746], [5.914, 11.261, 10.476], [6.251, 5.57, 1.846], [3.461, 9.326, 10.996], [6.645, 2.915, 2.694], [7.235, 10.142, 8.235], [0.932, 9.488, 7.214], [10.017, 2.838, 9.945], [7.43, 2.986, 10.093], [2.74, 4.625, 8.327], [1.155, 7.633, 5.422], [4.738, 0.731, 1.507], [4.364, 10.335, 8.173], [3.818, 7.213, 1.564], [5.565, 9.571, 1.665], [1.778, 1.122, 3.801], [8.36, 6.899, 0.74], [2.339, 2.121, 8.893], [4.192, 3.032, 6.987], [2.231, 3.006, 11.377], [8.792, 4.662, 8.419]], "Si": [[4.189, 10.259, 6.563], [8.683, 3.157, 9.114], [5.203, 10.905, 2.483], [1.592, 9.134, 5.815], [2.184, 10.293, 11.004], [9.789, 4.618, 7.122], [1.945, 1.748, 10.415], [9.711, 5.256, 4.354], [7.257, 10.066, 6.52], [2.713, 3.124, 7.622], [0.488, 0.264, 4.256]]}}, "run_times": ["melt and quench on the learned potential PET-MAD-S 1.6 (with VASP's single points, to correct its pressure), 6 runs (99 to 103 atoms): 3,264 to 3,842 s each on 4 vCPUs (Intel Xeon).", "r²SCAN+rVV10 relaxation in VASP, 6 runs (99 to 103 atoms): 284 to 1,566 s each on 16 vCPUs (AMD EPYC, Intel Xeon).", "r²SCAN response to a field in VASP, 4 runs (99 to 103 atoms): 983 to 2,082 s each on 16 vCPUs (AMD EPYC, Intel Xeon).", "r²SCAN+rVV10 force constants in VASP, 4 runs (99 to 103 atoms): 461 to 581 s each on 16 vCPUs (AMD EPYC, Intel Xeon).", "r²SCAN+rVV10 elastic constants in VASP, 6 runs (99 to 103 atoms): 587 to 1,118 s each on 16 vCPUs (AMD EPYC, Intel Xeon).", "HSE06 levels in VASP, 4 runs (99 to 103 atoms): 104 to 189 s each on 16 vCPUs (AMD EPYC, Intel Xeon).", "r²SCAN optical spectrum in VASP, 4 runs (99 to 103 atoms): 318 to 580 s each on 16 vCPUs (AMD EPYC, Intel Xeon).", "r²SCAN response to a field in VASP (again, by damped steps, as the Born charges had missed their sum rule) (99 atoms): 1,761 s on 16 vCPUs (AMD EPYC)."]}